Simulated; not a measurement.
{"formula": "Y3MgFe", "space_group": "C2/m", "property": "magnetic ground state among collinear orders", "method": {"name": "r²SCAN", "program": "dft", "known_error": "On metals of V to Ni other than oxides and halides in our tests, it told rightly whether a magnet has a net moment or is an antiferromagnet in 82 of 96, made strong magnets' net moments 14% too large on average, and gave moments to 13 of 22 that have no magnetic order. Its competing phases and elements may have used any of our builds. Put on one zero, their energies agreed within 0.13 meV per atom in nine of ten, but about one magnetic run in fifty ended in another state."}, "notes": ["The moments are spins alone, and a site's is that within a sphere whose radius is about 0.4 of its atom's shortest bond.", "A label such as Y1 counts that element's sites, in the structure's order.", "r²SCAN puts the magnetic metals Cr, Fe and Co too low in energy beside many of their compounds, so one that has been made can seem unstable, most of all where that element is among its competing phases.", "Plain r²SCAN's moments in the antiferromagnetic metals that we tested were about right where the measured ones are large, but 1 to 2 μB too high where those are about 2 μB or less. Plain r²SCAN also gives moments, small or large, to many metals that have no magnetic order."], "caution": "Some of these results are doubtful; see the notes after them.", "structure": {"cell": {"a": 16.6, "b": 3.622, "c": 9.081, "beta": 92.39}, "sites": [["Y", "4i", 0.0606, 0, 0.2372], ["Y", "4i", 0.2496, 0, 0.798], ["Y", "4i", 0.3981, 0, 0.4362], ["Mg", "4i", 0.4081, 0, 0.0662], ["Fe", "4i", 0.216, 0, 0.4402]], "relaxed_in": "r²SCAN", "starting_structure": "a calculated one from the Alexandria database"}, "values": {"magnetic_order": "antiferromagnetic", "kind_of_order_is_decided_in_this_method": true, "net_moment_μB_per_formula_unit": 0.0, "site_moments_μB": {"Y1": [0.15, -0.15], "Y2": [0.13, -0.13], "Y3": [0.23, -0.23], "Fe": [2.49, -2.49]}, "list_of_orders": [{"order": "the ground state's order (spins opposed in none of the Fe–Fe pairs at 2.37 Å, none at 7.28 Å and all at 8.32 Å)", "energy_meV_per_magnetic_atom": -27}, {"order": "spins opposed in none of the Fe–Fe pairs at 2.37 Å, all at 7.28 Å and all at 8.32 Å", "energy_meV_per_magnetic_atom": -19.6}, {"order": "spins opposed in none of the Fe–Fe pairs at 2.37 Å, all at 7.28 Å and none at 8.32 Å", "energy_meV_per_magnetic_atom": -2.3}, {"order": "parallel spins", "energy_meV_per_magnetic_atom": 0}, {"order": "spins opposed in all of the Fe–Fe pairs at 2.37 Å, none at 7.28 Å and all at 8.32 Å", "energy_meV_per_magnetic_atom": 253}]}, "ground_state": {"method": "r²SCAN", "program": "dft", "energy_above_hull_meV_per_atom": 81}, "notes_on_the_results": {"notes": ["By their coarse meshes of k-points, the list's energies can be several meV off.", "Spins are parallel out to 8.15 Å, and opposed in all of the Fe–Fe pairs at 8.32 Å and in none at 8.50 Å. The spins form (001) layers 1.1 to 8.0 Å apart, two up and two down.", "This is the lowest state found from 11 collinear starts. The list's distances and energies, per Fe, are from rougher runs with fewer k-points, on the structure relaxed from parallel spins. With the two compared states relaxed and with the full k-points, this state lies 24 meV per Fe below parallel spins. The list leaves out further states, from +242 up."]}}